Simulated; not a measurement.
{"formula": "Y6ZnGe2S14", "space_group": "P3", "property": "electronic permittivity and Born charges", "method": {"name": "HSE06 perturbation theory, with the ions held, on the structure from r²SCAN", "program": "dft", "known_error": "In our tests of HSE06 on 19 crystals without moments, the electronic permittivity was typically 2% from the measured one, and at worst 35% too low."}, "notes": ["The indices and the reflectance, at normal incidence, hold well below the gap and above the vibrations, and the polarisability is by Clausius and Mossotti's relation. A single permittivity is a mean over directions, and the single index and the reflectance follow from the mean electronic permittivity. The principal indices are listed lowest first, and the birefringence is their spread.", "Tensors have x along a and y in the plane of a and b, and a Born tensor is that of the atom at its site's listed position, with a row for each direction of the field. An element's sites are numbered in the structure's order.", "The structure's stability wasn't tested in HSE06.", "The remaining notes are on the crystal's structure and ground state.", "The gap in r²SCAN is typically 20 to 30% too narrow, by our tests."], "caution": "Some of these results are doubtful; see the notes after them.", "values": {"electronic_permittivity": 6.43, "refractive_index": 2.54, "principal_refractive_indices": [2.524, 2.524, 2.562], "birefringence": 0.039, "reflectance_below_the_gap": 0.189, "electronic_polarisability_Å3_per_formula_unit": 74.9, "electronic_permittivity_tensor": [[6.37, 0, 0], [0, 6.37, 0], [0, 0, 6.57]], "born_charges_e": [{"site": "Y1", "mean": 4.0, "tensor": [[3.48, -0.06, 0.22], [0.04, 4.49, 0.41], [0.13, -0.29, 4.02]]}, {"site": "Y2", "mean": 3.95, "tensor": [[4.31, 0.35, 0.54], [0.49, 3.87, 0.02], [0.19, -0.07, 3.65]]}, {"site": "Zn", "mean": 2.44, "tensor": [[2.45, -0.05, 0], [0.05, 2.45, 0], [0, 0, 2.41]]}, {"site": "Ge1", "mean": 2.92, "tensor": [[2.76, 0.14, 0], [-0.14, 2.76, 0], [0, 0, 3.26]]}, {"site": "Ge2", "mean": 2.96, "tensor": [[2.78, 0.13, 0], [-0.13, 2.78, 0], [0, 0, 3.31]]}, {"site": "S1", "mean": -2.14, "tensor": [[-1.93, -0.06, 0], [0.06, -1.93, 0], [0, 0, -2.56]]}, {"site": "S2", "mean": -2.07, "tensor": [[-1.89, -0.05, 0], [0.05, -1.89, 0], [0, 0, -2.44]]}, {"site": "S3", "mean": -2.68, "tensor": [[-3.18, -0.06, 0.2], [-0.24, -1.98, -0.69], [0.09, -0.58, -2.87]]}, {"site": "S4", "mean": -2.04, "tensor": [[-2.33, 0.09, 0.09], [0.15, -2.02, -0.12], [0.28, -0.06, -1.77]]}, {"site": "S5", "mean": -2.49, "tensor": [[-2.3, 0.55, 0.11], [0.44, -2.62, -0.04], [0.11, 0.02, -2.55]]}, {"site": "S6", "mean": -2.1, "tensor": [[-2.29, -0.21, 0.14], [-0.17, -2.2, 0.03], [0.21, 0.18, -1.81]]}]}, "structure": {"cell": {"a": 9.746, "c": 5.917}, "sites": [["Y", "3d", 0.1428, 0.3592, 0], ["Y", "3d", 0.3591, 0.2178, 0.5086], ["Zn", "1a", 0, 0, 0.2921], ["Ge", "1b", "1/3", "2/3", 0.4222], ["Ge", "1c", "2/3", "1/3", 0.9335], ["S", "1b", "1/3", "2/3", 0.7943], ["S", "1c", "2/3", "1/3", 0.3043], ["S", "3d", 0.1015, 0.251, 0.5592], ["S", "3d", 0.0963, 0.5727, 0.2647], ["S", "3d", 0.2483, 0.1457, 0.0785], ["S", "3d", 0.5227, 0.0965, 0.7744]], "relaxed_in": "r²SCAN", "starting_structure": "a calculated one from the Materials Project"}, "ground_state": {"method": "r²SCAN", "program": "dft", "energy_above_hull_meV_per_atom": 11, "magnetic_order": "none"}, "notes_on_the_results": {"notes": ["Those differ slightly, which adds to the error of any difference between the runs, and can by itself fail a check.", "The field's k-mesh was a little too coarse. So HSE06's response is corrected by two thirds of the change that r²SCAN shows from that mesh to a converged one, since HSE06's electronic permittivity changed by about that share in our tests. Uncorrected, the mean electronic permittivity is 6.24."]}, "run_times": {"this_property": ["HSE06 single point (23 atoms, 9 k-points): 68 s on 16 vCPUs (Intel Xeon).", "HSE06 DFPT permittivity and Born charges with their ground state (23 atoms, 9 k-points): 7.6 min on 32 vCPUs (Intel Xeon).", "r²SCAN DFPT permittivity and Born charges with their ground state (23 atoms, 9 k-points): 74 s on 16 vCPUs (Intel Xeon).", "r²SCAN DFPT permittivity and Born charges with their ground state (23 atoms, 36 k-points, further k-points of its own for the field's response): 48 s on 16 vCPUs (Intel Xeon).", "Together these used 4.9 vCPU-hours."]}}